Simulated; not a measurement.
{"formula": "FeIr2Ge4", "space_group": "C2/m", "property": "orbital make-up of the electronic states", "method": {"name": "r²SCAN, with Löwdin's projections of the states", "program": "our DFT code", "known_error": "In our tests on 61 crystals, our DFT code and VASP agreed within 0.05 eV on a centre and 1 point on a share nine times in ten, but another choice of orbitals often changes a share by 10 to 60% of itself, and typically moves a centre by 0.1 eV, or by 0.3 for an early metal's d and 0.7 for a metal's p."}, "notes": ["Our DFT code projects the states on free atoms' orbitals, made orthogonal by Löwdin's method, and our own script averages over energy, so counts and shares are approximate.", "A shell's centre is the mean energy of the middle 80% of its filled states, over all its element's atoms, and its marks are the means around their 10% and 90% points. Its count includes its share of the bonds, so a formally empty shell has one too.", "Energies are from the Fermi level, and states are counted down to −12 eV, or −17 for Ge 4s and Ge 4p. A shell may have gaps between its marks, so its centre is a mean and needn't be a level. Weight in a distant band can pull a mark far out, and the centre too.", "Densities of states are of both spins, and are converged to about 5%, except beside narrow peaks and in dips. Those at the Fermi level are averaged over about 0.1 eV, so beside a steep edge they take in its tail.", "The rest of the states lies in shells that aren't named, such as most elements' outer s, or in no orbital, as between the atoms. Most metals' empty p shells aren't projected on, so their neighbours' counts and shares take in part of that weight.", "These states are calculated without spin–orbit coupling, which would split Ir 5d.", "The remaining notes are on the crystal's structure and ground state.", "r²SCAN puts the magnetic metals Cr, Fe and Co too low in energy beside many of their compounds, so one that has been made can seem unstable, most of all where that element is among its competing phases.", "r²SCAN can give a metal moments that are too large, or that the real one lacks, and can choose the wrong order."], "caution": "The crystal's structure or ground state is in some doubt; see the notes after the results.", "structure": {"cell": {"a": 11.752, "b": 3.648, "c": 6.171, "beta": 116.18}, "sites": [["Fe", "2a", 0, 0, 0], ["Ir", "4i", 0.2482, 0, 0.2989], ["Ge", "4i", 0.1569, 0, 0.8386], ["Ge", "4i", 0.4089, 0, 0.7098]], "relaxed_in": "r²SCAN", "starting_structure": "a calculated one from the Alexandria database"}, "values": {"filled_shells": {"Fe 3d": {"electrons_per_atom": 6.7, "centre_eV": -3.0, "lower_mark_eV": -4.8, "upper_mark_eV": -1.0}, "Ir 5d": {"electrons_per_atom": 8.1, "centre_eV": -3.19, "lower_mark_eV": -6.0, "upper_mark_eV": -1.2}, "Ge 4s": {"electrons_per_atom": 1.5, "centre_eV": -8.77, "lower_mark_eV": -11.1, "upper_mark_eV": -3.4}, "Ge 4p": {"electrons_per_atom": 2.6, "centre_eV": -3.63, "lower_mark_eV": -7.6, "upper_mark_eV": -0.9}}, "states_at_the_fermi_level_per_eV_per_atom": 0.31, "mean_states_per_eV_per_atom_in_ranges_from_the_fermi_level": {"−1.5 to 0 eV": 0.57, "−0.3 to 0 eV": 0.35, "0 to 0.3 eV": 0.26, "0 to 1.5 eV": 0.46}, "shares_at_the_fermi_level_percent": {"Ge 4p": 42, "Ir 5d": 25, "Fe 3d": 22, "Ge 4s": 5, "the rest": 6}, "states_at_the_fermi_level_per_eV_per_atom_of_its_element": {"Fe 3d": 0.46, "Ir 5d": 0.27, "Ge 4s": 0.026, "Ge 4p": 0.23}}, "ground_state": {"method": "r²SCAN", "program": "our DFT code", "energy_above_hull_meV_per_atom": 110, "magnetic_order": "antiferromagnetic"}, "notes_on_the_results": {"notes": ["Within 1.5 eV of the Fermi level the density of states, per eV and atom and averaged over about 0.1 eV, is highest (0.99) at −1.35 eV. Within 1.5 eV of the Fermi level it is lowest (0.25) at +0.20 eV.", "The remaining notes are on the crystal's structure and ground state.", "The crystal's relaxation moved far from the starting structure."]}, "run_times": {"this_property": ["Our DFT code, r²SCAN single point with density of states (14 atoms, 240 k-points, 1,386-point k-mesh for the density of states, spin-polarised): 3.5 min on 16 vCPUs (Intel Xeon)."]}}